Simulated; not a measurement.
{"formula": "Hg2CdS3", "space_group": "Cc", "property": "Seebeck coefficient against doping and temperature", "of": {"carriers": "electrons"}, "method": {"name": "Boltzmann equation at a constant relaxation time, on HSE06's bands with spin–orbit coupling, as our own script fitted them to its levels and r²SCAN's", "program": "The DFT code and BoltzTraP2 26.3.1", "known_error": "In our tests on 16 doped crystals with gaps under 1 eV in r²SCAN, it missed 66 measured coefficients by 20 μV/K in the median, and nine in ten by under 70."}, "notes": ["BoltzTraP2 interpolated the bands from 482 k-points that symmetry leaves distinct, and misses further points near the edges by about 3 meV.", "Each mass is that of one parabolic band with as many electrons and the same conductivity or Seebeck coefficient.", "The values without an axis are for grains of all orientations side by side. In so low a symmetry the axes are the conductivity's principal ones, which are found anew at each doping and temperature.", "While one sign of carrier conducts, the coefficient depends on how the relaxation time changes with energy, and not on its length. The second set of values has scattering in proportion to the density of states, which in doped crystals missed measurements by more, nearly always falling short, and sometimes had the wrong sign.", "The highest power factor is sought among the dopings of 10¹⁷ to 10²¹ per cm³ that give the coefficient the carriers' own sign, and leave the Fermi level within 0.5 eV of the gap.", "Doping only moves the Fermi level in the static crystal's bands, which is crude at 10²¹ per cm³. Phonon drag and polarons are left out, and whether the crystal can be so doped or so heated isn't calculated."], "caution": "Some of these results are doubtful; see the notes after them.", "structure": {"cell": {"a": 7.2, "b": 12.468, "c": 7.207, "beta": 109.52}, "sites": [["Hg", "4a", 0.0004, 0.0831, -0.0008], ["Hg", "4a", 0, 0.2507, 0.5], ["Cd", "4a", 0.4993, 0.0834, 0.4988], ["S", "4a", 0.3727, 0.4163, 0.1234], ["S", "4a", 0.3766, 0.0818, 0.1264], ["S", "4a", 0.3762, 0.249, 0.624]], "relaxed_in": "r²SCAN+rVV10", "starting_structure": "a calculated one from the Alexandria database"}, "values": {"net_doping_per_cm3": [1e+18, 1e+19, 1e+20, 1e+21], "seebeck_coefficient_microvolt_per_K": {"300 K": [-202, -67, null, null], "600 K": [-293, -125, null, null], "900 K": [-349, -172, null, null]}, "seebeck_coefficient_with_scattering_by_density_of_states_microvolt_per_K": {"300 K": [-151, -32, null, null], "600 K": [-232, -71, null, null], "900 K": [-283, -108, null, null]}, "seebeck_coefficient_by_axis_microvolt_per_K": {"best conducting": {"300 K": [-202, -67, null, null], "600 K": [-292, -125, null, null], "900 K": [-349, -172, null, null]}, "second": {"300 K": [-202, -67, null, null], "600 K": [-293, -125, null, null], "900 K": [-349, -172, null, null]}, "third": {"300 K": [-202, -67, null, null], "600 K": [-293, -125, null, null], "900 K": [-349, -172, null, null]}}, "conductivity_over_relaxation_time_1e18_per_ohm_m_s": {"300 K": [0.26, 2.2, null, null], "600 K": [0.24, 2.1, null, null], "900 K": [0.21, 1.9, null, null]}, "conductivity_over_relaxation_time_by_axis_1e18_per_ohm_m_s": {"best conducting": {"300 K": [0.27, 2.2, null, null], "600 K": [0.24, 2.1, null, null], "900 K": [0.22, 2.0, null, null]}, "second": {"300 K": [0.26, 2.2, null, null], "600 K": [0.23, 2.1, null, null], "900 K": [0.21, 1.9, null, null]}, "third": {"300 K": [0.26, 2.2, null, null], "600 K": [0.23, 2.1, null, null], "900 K": [0.21, 1.9, null, null]}}, "undoped_seebeck_coefficient_microvolt_per_K": {"600 K": -552, "900 K": -345}, "undoped_seebeck_coefficient_with_scattering_by_density_of_states_microvolt_per_K": {"600 K": -750, "900 K": -485}, "undoped_seebeck_coefficient_by_axis_microvolt_per_K": {"best conducting": {"600 K": -552, "900 K": -345}, "second": {"600 K": -550, "900 K": -344}, "third": {"600 K": -555, "900 K": -347}}, "undoped_conductivity_over_relaxation_time_1e18_per_ohm_m_s": {"600 K": 0.00061, "900 K": 0.023}, "undoped_conductivity_over_relaxation_time_by_axis_1e18_per_ohm_m_s": {"best conducting": {"600 K": 0.00061, "900 K": 0.023}, "second": {"600 K": 0.0006, "900 K": 0.022}, "third": {"600 K": 0.0006, "900 K": 0.022}}, "undoped_carriers_of_each_sign_per_cm3": {"600 K": 2200000000000000.0, "900 K": 9e+16}, "fermi_level_above_the_conduction_band_bottom_eV": {"300 K": [0.02, 0.15, null, null], "600 K": [-0.04, 0.13, null, null], "900 K": [-0.12, 0.1, null, null]}, "conductivity_mass_in_electron_masses": {"300 K": [0.11, 0.13, null, null], "600 K": [0.12, 0.13, null, null], "900 K": [0.13, 0.14, null, null]}, "seebeck_mass_in_electron_masses": {"300 K": [0.098, 0.11, null, null], "600 K": [0.1, 0.11, null, null], "900 K": [0.11, 0.12, null, null]}, "highest_power_factor_over_relaxation_time_1e10_W_per_m_K2_s": {"300 K": 1.2, "600 K": 3.3, "900 K": 6.0}, "doping_at_that_power_factor_per_cm3": {"300 K": 3e+18, "600 K": 9e+18, "900 K": 2e+19}, "seebeck_coefficient_at_that_power_factor_microvolt_per_K": {"300 K": -132, "600 K": -132, "900 K": -132}, "gap_of_these_bands_eV": 0.94}, "ground_state": {"method": "r²SCAN+rVV10", "program": "dft", "energy_above_hull_meV_per_atom": 32, "magnetic_order": "none"}, "notes_on_the_results": {"notes": ["The bands are r²SCAN's, corrected by a fit to HSE06's own levels at 38 k-points. Near the edges the fit misses a point that is left out of it by about 5 meV, on average.", "The bands have a gap of 0.94 eV, against a gap of 0.33 eV in r²SCAN with spin–orbit coupling. HSE06 was made self-consistent on a thin k-mesh, which can widen a narrow gap by about 0.05 eV.", "Within 0.3 eV of their bottom, the conduction bands have minima at Γ (one valley).", "The undoped values hang on the gap, and the coefficient above all on the assumption that electrons and holes have the same relaxation time. At 600 and 900 K they hold only for a perfect crystal, since a real one's defects can outnumber so few carriers. At 600 K the coefficient can be tens of μV/K off, since the sums count no state over 18 kT from the Fermi level. At 300 K the gap is too wide for the sums to give them.", "A null Seebeck coefficient at one doping is where the Fermi level would lie over 0.5 eV beyond the gap, which wasn't calculated.", "The remaining notes are on the crystal's structure and ground state.", "In r²SCAN+rVV10, a gap as narrow as this crystal's is often half the real one, or less."]}, "run_times": {"this_property": ["r²SCAN single point, 2 runs (12 atoms): 30 s (32 k-points) and 79 s (135 k-points) on 4 vCPUs (Intel Xeon).", "r²SCAN single point with band energies (12 atoms, 84 k-points, bands at 150 k-points): 23 s on 16 vCPUs (AMD EPYC).", "r²SCAN single point with band energies (12 atoms, 84 k-points, bands at 5 k-points): 57 s on 4 vCPUs (Intel Xeon).", "r²SCAN+SOC single point with band energies, 10 runs (12 atoms, 4×4×4 k-mesh): from 26 s (bands at 7 k-points) to 1.7 min (bands at 102 k-points) on 16 vCPUs, summing to 9.9 min.", "Gaussian-process model of a hybrid's correction to the bands, 3 runs: 2 to 3 s each on 4 vCPUs (Intel Xeon), summing to 8 s.", "HSE06+SOC single point with band energies, 3 runs (12 atoms, 18 k-points, light settings): from 2.4 min to 3.0 min (both of those: bands at 9 k-points) on 32 vCPUs (AMD EPYC), summing to 8.0 min.", "BoltzTraP2, band interpolation and Boltzmann transport (12 atoms, 12 bands, 482 irreducible k-points): 24 s on 4 vCPUs (Intel Xeon).", "BoltzTraP2, band interpolation and search for valleys (12 atoms, 12 bands, 482 irreducible k-points): 18 s on 4 vCPUs (Intel Xeon).", "Together these used 7.2 vCPU-hours."]}}